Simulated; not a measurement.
{"formula": "NaAg4F5", "space_group": "I4/m", "property": "band gap under pressure", "method": {"name": "r²SCAN, from cells of slightly less and more volume with the shape and atoms relaxed, at 0 K", "program": "dft", "known_error": "In our tests of r²SCAN on nine mostly stiff crystals without moments, the gap's dE/d ln V was on average 1.0 eV from the measured one and its dE/dP 7 meV per GPa, though a soft crystal's error per GPa can be many times that."}, "notes": ["The remaining notes are on the crystal's structure and ground state.", "r²SCAN puts Cu's and Ag's filled d levels too high, so such a compound's gap is typically 1 to 2 eV too narrow, and can close."], "caution": "Some of these results are doubtful; see the notes after them.", "values": {"gap_slope_with_pressure_meV_per_GPa": -15.5, "gap_slope_with_log_volume_eV": 0.99, "least_direct_gap_slope_with_log_volume_eV": 1.77, "hydrostatic_bulk_modulus_GPa": 63.5}, "structure": {"cell": {"a": 7.597, "c": 4.75}, "sites": [["Na", "2a", 0, 0, 0], ["Ag", "8h", 0.1784, 0.4427, 0], ["F", "2b", 0, 0, 0.5], ["F", "8h", 0.1434, 0.7448, 0]], "relaxed_in": "r²SCAN", "starting_structure": "a calculated one from the Alexandria database"}, "ground_state": {"method": "r²SCAN", "program": "dft", "energy_above_hull_meV_per_atom": 7, "band_gap_eV": 0.69, "magnetic_order": "none"}, "notes_on_the_results": {"notes": ["With 2% less and more volume (steps of 0.02 in ln V), and the shape and atoms relaxed, the pressure changes by +1.34 and −1.20 GPa, which is a bulk modulus of 63.5 GPa. Each 1% of volume changes a by 0.21% and c by 0.58%.", "The r²SCAN gap changes by −17 meV when squeezed and by +22 meV when stretched, so dE/d ln V is 0.99 eV and dE/dP is −15.5 meV per GPa.", "The least direct gap changes by −33 meV when squeezed and by +38 meV when stretched, so its dE/d ln V is 1.77 eV and its dE/dP is −27.8 meV per GPa.", "A slope of under 1 eV in the volume is within the method's error, so even its sign is unsure."]}, "run_times": {"this_property": ["r²SCAN relaxation in a fixed cell, 5 runs (10 atoms, 320 k-points): from 4 s (1 step) to 20 s (3 steps) on 16 vCPUs, summing to 55 s.", "r²SCAN single point with band energies, 3 runs (10 atoms, 160 k-points): from 12 s to 13 s (both of those: bands at 38 k-points) on 4 vCPUs (Intel Xeon), summing to 37 s.", "Together these used 17 vCPU-minutes."]}}